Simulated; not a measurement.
{"formula": "Pd8AuP2", "space_group": "C2/m", "property": "relaxed structure and formation energy", "method": {"name": "r²SCAN", "program": "dft", "known_error": "On alloys and other crystals with few anions or none in our tests, it missed measured formation enthalpies by 0.05 eV per atom and volumes by 1.5% on average. Its competing phases and elements may have used any of our builds. Put on one zero, their energies agreed within 0.13 meV per atom in nine of ten, but about one magnetic run in fifty ended in another state."}, "notes": ["A learned potential took the relaxation's first steps, and DFT finished it. No distortion of lower symmetry was looked for, except any that an order of spins or orbitals brings, so the crystal may be unstable against one.", "The values with spin–orbit coupling rest on a further run, with no atom moved. All the others leave it out.", "The hull is built from a list of measured and predicted phases of these elements, in the same method. Most of those were relaxed by a learned potential and then loosely by DFT, which in a few left the potential's cell as it was.", "In our tests the cohesive energies of 22 transition metals missed by 0.4 eV per atom on average, and a compound carries its elements' errors in proportion.", "The states at the Fermi level are averaged over about 0.1 eV.", "A label such as Pd1 counts that element's sites, in the structure's order.", "The formation energy is relative to fcc Pd (ferromagnetic in r²SCAN, unlike the real metal; the moments lower that metal by about 10 meV per Pd atom), fcc Au and black P (measured enthalpies usually start from red P or else from white P, which lies higher).", "Our list of phases has no other structure of this formula, so none was compared."], "values": {"formation_energy_eV_per_atom": -0.388, "energy_above_hull_meV_per_atom": 15, "cohesive_energy_eV_per_atom": 4.3, "band_gap_eV": 0.0, "states_at_fermi_level_per_eV_per_atom": 0.44, "unenhanced_sommerfeld_coefficient_mJ_per_K2_per_mol_of_atoms": 1.03, "density_g_per_cm3": 11.03, "volume_Å3_per_atom": 15.19, "magnetic_order": "none", "formation_energy_with_spin_orbit_eV_per_atom": -0.385, "band_gap_with_spin_orbit_eV": 0.0, "states_at_fermi_level_with_spin_orbit_per_eV_per_atom": 0.44, "dimensions_of_bonding": 3, "is_polar": false, "nearest_neighbours_Å": {"Pd–P": 2.33, "Pd–Au": 2.7}, "neighbours": {"Pd1": "2 P at 2.33 Å (142° apart), 1 Au at 2.70 Å and 8 Pd at 2.79 to 2.99 Å", "Pd2": "2 P at 2.37 Å (108° apart), 8 Pd at 2.66 to 3.03 Å and 1 Au at 2.74 Å", "Pd3": "2 P at 2.39 and 2.48 Å (108° apart), 8 Pd at 2.78 to 3.03 Å and 2 Au at 2.92 and 2.99 Å", "Au": "12 Pd at 2.70 to 2.99 Å [cuboctahedron]", "P": "8 Pd at 2.33 to 2.48 Å [PPd₈ square antiprism]"}, "lowest_mixture_of_other_formulas": [{"formula": "Pd5AuP", "space_group": "P4/mmm", "share_of_atoms": 0.636, "formation_energy_eV_per_atom": -0.343, "structure_is_by_analogy": true}, {"formula": "Pd3P", "space_group": "Pnma", "share_of_atoms": 0.364, "formation_energy_eV_per_atom": -0.509, "structure_is_from": "the Materials Project"}], "energy_above_that_mixture_meV_per_atom": 15}, "structure": {"cell": {"a": 7.278, "b": 10.751, "c": 4.405, "beta": 104.19}, "sites": [["Pd", "4g", 0, 0.2513, 0], ["Pd", "4i", 0.3873, 0, 0.1966], ["Pd", "8j", 0.1969, 0.1306, 0.5905], ["Au", "2a", 0, 0, 0], ["P", "4h", 0, 0.3218, 0.5]], "relaxed_in": "r²SCAN", "before_relaxation": {"source": "a calculated one from the Alexandria database", "space_group": "C2/m", "cell": {"a": 7.341, "b": 10.802, "c": 4.454, "beta": 104.14}, "sites": [["Pd", "4g", 0, 0.2519, 0], ["Pd", "4i", 0.3873, 0, 0.1971], ["Pd", "8j", 0.197, 0.1308, 0.5914], ["Au", "2a", 0, 0, 0], ["P", "4h", 0, 0.3211, 0.5]]}}, "notes_on_the_results": {"notes": ["The relaxed crystal is itself among the listed phases, one from Alexandria.", "No lower state came from starting with parallel spins."]}, "run_times": {"relaxation_and_ground_state": ["The learned potential PET-MAD, first guess at the structure, which DFT may not use (11 atoms): 13 s on 4 vCPUs (AMD EPYC).", "r²SCAN single point, 2 runs (11 atoms): 12 s (200 k-points, light settings) and 20 s (75 k-points, spin-polarised) on 4 vCPUs (AMD EPYC).", "r²SCAN single point, 3 runs (11 atoms): from 10 s (200 k-points, spin-polarised, light settings) to 15 s (588 k-points) on 16 vCPUs (AMD EPYC), summing to 35 s.", "r²SCAN relaxation, 2 runs (11 atoms): 12 s (224 k-points, 5 steps) and 20 s (588 k-points, 4 steps) on 16 vCPUs (AMD EPYC).", "r²SCAN single point with band energies (11 atoms, 288 k-points, bands at 382 k-points): 22 s on 16 vCPUs (AMD EPYC).", "r²SCAN single point with density of states (11 atoms, 135 k-points, 1,080-point k-mesh for the density of states): 13 s on 16 vCPUs (AMD EPYC).", "r²SCAN+SOC single point with density of states (11 atoms, 135 k-points, 1,080-point k-mesh for the density of states): 56 s on 16 vCPUs (AMD EPYC).", "Together these used 45 vCPU-minutes."]}}